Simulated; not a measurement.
{"formula": "MoSi2", "space_group": "P6_222", "property": "point defect", "of": {"defect": "Sb on Si's site"}, "method": {"name": "r²SCAN supercell at one k-point, searched from several starting structures in PBEsol, corrected for its size, and set against HSE06's band edges, with the energies of the states that are stable or nearly so from a larger supercell of 162 atoms", "program": "VASP 6.6.1, with our DFT code for the band edges and the permittivity, and pydefect 0.10.1 for the correction", "known_error": "Twenty donors' levels were 0.15 eV from measured ones on average, but the seven deeper than 0.1 eV were 0.4 off and the worst 1.4; formation energies were 0.5 eV off for Schottky and Frenkel pairs, nearly all in halides, and a like calculation of neutral oxygen vacancies was 0.8 eV off; those tests had no larger supercell."}, "notes": ["Charges from +1 to −1 were calculated, in a supercell of 72 atoms whose images lie 10.3 Å apart. There, at one mean-value k-point, away from Γ, VASP relaxed 14 defect structures with PBEsol, and then, with r²SCAN, the best at each charge that the defect held. A relaxation stops, often at its first step in the second functional, once it is predicted to gain under 4 meV more in the first or 8 meV in the second, and that gain is counted. One that runs out of steps may have up to 50 meV left. The size correction (after Kumagai and Oba) uses a static permittivity of 47 to 55 by axis.", "A DX centre isn't ruled out, since the search has missed that deep state of charge −1 in other such donors. Only the nearest neighbours are listed, so longer bonds may be left out.", "The remaining notes are on the crystal's structure and ground state.", "A real form can lie above another if it is made at high pressure or temperature. DFT can also misrank two forms, as r²SCAN puts rutile above anatase, and hcp Co above bcc.", "In an intermetallic compound, boride, carbide or silicide of a transition metal, the gap in r²SCAN can be too wide as well as too narrow."], "caution": "Some of these results are doubtful; see the notes after them.", "values": {"host_band_gap_eV": 0.54, "stable_charges": [1, 0], "transition_levels": [{"charges": "+1/0", "above_valence_band_eV": 0.54, "below_conduction_band_eV": 0.0, "kind": "shallow donor"}], "formation_energy_with_fermi_level_at_valence_band_top_eV": {"+1": 2.24, "0": 2.78}, "formation_energy_with_fermi_level_in_mid_gap_eV": 2.51, "growth_for_these_energies": {"favours_the_defect": "most", "chemical_potentials_from_elements_at_0_K_eV": {"Sb": 0.0, "Si": -0.49}, "in_equilibrium_with": ["elemental Sb", "solid Mo₅Si₃ from the Materials Project"]}}, "structure": {"cell": {"a": 4.584, "c": 6.576}, "sites": [["Mo", "3c", 0.5, 0, 0], ["Si", "6i", 0.1639, 0.3278, 0]], "relaxed_in": "r²SCAN", "starting_structure": "a calculated one from the Materials Project"}, "ground_state": {"method": "r²SCAN", "program": "our DFT code", "energy_above_hull_meV_per_atom": 30, "magnetic_order": "none"}, "notes_on_the_results": {"notes": ["Aligned by the mean electrostatic potential, HSE06's valence-band top lies 0.21 eV below r²SCAN's, and its conduction-band bottom 0.17 eV above r²SCAN's, whose gap is 0.16 eV with the supercell's settings. Unless it is said below, a deep level stays put while those edges move, so its depth changes by that edge's shift.", "With r²SCAN, VASP also relaxed the states that are stable or nearly so in a larger supercell, of 162 atoms whose images lie 13.2 Å apart, and corrected them likewise. That changed their energies by −0.02 eV at +1 and −0.17 eV at 0. The results include those changes, while the structures and any other state's energy are the first cell's. Counting from the valence-band top, the first cell alone gave (+1/0) shallow, under 0.01 eV from the conduction-band bottom by a hydrogen-like model.", "The level (+1/0) is shallow: no deeper state of its electron was found by a search that began in PBEsol, and a hydrogen-like model with a calculated band mass of 0.42 free-electron masses binds it by under 0.01 eV.", "At a charge of +1, it has 5 Mo at 2.63 to 2.72 Å and 7 Si at 2.67 to 3.15 Å, where Si had 7 Si at 2.55 to 3.14 Å and 5 Mo at 2.57 to 2.67 Å.", "With the Fermi level at the valence-band top, the formation energy is 3.93 eV at a charge of −1. By these runs that charge is never stable, and in a larger cell the defect may not keep it.", "The remaining notes are on the crystal's structure and ground state.", "The crystal lies 30 meV per atom above another structure of this formula, a measured one (COD 1010282) in space group I4/mmm."]}, "run_times": {"this_property": ["Our DFT code, r²SCAN single point (9 atoms, 100 k-points): 3 s on 4 vCPUs (Intel Xeon 6975P-C).", "Our DFT code, HSE06 single point with band energies (9 atoms, 144 k-points, bands at 1 k-point): 24 s on 16 vCPUs (AMD EPYC).", "Our DFT code, r²SCAN single point with band energies (9 atoms, 245 k-points, bands at 4 k-points): 6 s on 4 vCPUs (AMD EPYC).", "Our DFT code, r²SCAN DFPT Γ-point phonons, permittivity and Born charges with their ground state (9 atoms, 384 k-points, 1,152-point k-mesh for the density and further k-points of its own for the field's response): 2.8 min on 4 vCPUs (Intel Xeon Platinum 8488C).", "pydefect, finite-size charge corrections, 15 runs: 2 to 3 s each on 4 vCPUs (AMD EPYC), summing to 31 s.", "Its runs, timed or not, include those on the perfect crystal, and any on an element, but not those behind its hull of competing phases."]}}